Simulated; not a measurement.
{"formula": "Ge3Te2Se", "space_group": "P3m1", "property": "quasiparticle band gap", "method": {"name": "G₀W₀ from r²SCAN, without phonons or spin–orbit coupling, but for the values that name the coupling", "program": "dft", "known_error": "In our tests on 16 semiconductors with heavy atoms, none an oxide, G₀W₀ from r²SCAN missed the measured band gap by 0.2 eV on average without spin–orbit coupling, and by 0.13 with it."}, "notes": ["For the gap with spin–orbit coupling, each band edge is moved as the coupling moves it in r²SCAN.", "The DFT code gives the quasiparticle levels, and our own scripts extrapolate them in plane waves and k-points and interpolate them onto a denser mesh of k-points.", "Coordinates of k are in the reciprocal axes of the conventional cell."], "caution": "The crystal's structure or ground state is in some doubt; see the notes after the results.", "values": {"band_gap_eV": 0.72, "gap_type": "indirect", "valence_top_at": "near k = (0, 0.07, 0.13)", "conduction_bottom_at": "L", "least_direct_gap_eV": 0.88, "least_direct_gap_at": "L", "numerical_error_eV": 0.07, "quasiparticle_weight_at_valence_top": 0.77, "quasiparticle_weight_at_conduction_bottom": 0.77, "gap_between_the_same_states_in_r²SCAN_eV": 0.58, "gap_between_the_same_states_with_bare_exchange_eV": 3.7, "band_gap_with_spin_orbit_eV": 0.59, "least_direct_gap_with_spin_orbit_eV": 0.84}, "structure": {"cell": {"a": 4.093, "c": 10.596}, "sites": [["Ge", "1a", 0, 0, 0], ["Ge", "1b", "1/3", "2/3", 0.309], ["Ge", "1c", "2/3", "1/3", 0.6558], ["Te", "1a", 0, 0, 0.4506], ["Te", "1b", "1/3", "2/3", 0.797], ["Se", "1c", "2/3", "1/3", 0.1179]], "relaxed_in": "r²SCAN+rVV10", "starting_structure": "a calculated one from the Open Quantum Materials Database"}, "ground_state": {"method": "r²SCAN+rVV10", "program": "dft", "energy_above_hull_meV_per_atom": 45, "band_gap_eV": 0.57, "band_gap_with_spin_orbit_eV": 0.42, "magnetic_order": "none"}, "notes_on_the_results": {"notes": ["G₀W₀ starts from r²SCAN without rVV10, whose gap on this structure is 0.57 eV.", "On 72 k-points, with the screening and the empty bands cut off at 100 eV, G₀W₀'s gap is an unconverged 0.62 eV. Extrapolating the mesh, from 50 and 72 points, changes that by −0.03 eV. Extrapolating the basis, by runs with harder PAW files and cutoffs of up to 260 eV on a coarser mesh, and by a remainder that is fitted to higher cutoffs in small cells, changes it by +0.14 eV. An edge lies between the mesh's points, where the correction is interpolated. The numerical error is about ±0.07 eV, mostly from the basis.", "The remaining notes are on the crystal's structure and ground state.", "Learned potentials relaxed some other structures of this formula and put them higher, and DFT didn't calculate them, so one may still be lower."]}, "run_times": {"this_property": ["G₀W₀@r²SCAN quasiparticle energies with their ground state, 5 runs (6 atoms): from 8 s (4 k-points, 394 bands, 100 eV screening cutoff) to 42 s (4 k-points, 1,508 bands, 260 eV screening cutoff) on 4 vCPUs (AMD EPYC), summing to 2.1 min.", "G₀W₀@r²SCAN quasiparticle energies with their ground state (6 atoms, 72 k-points, 394 bands, 100 eV screening cutoff): 19 s on 16 vCPUs (AMD EPYC).", "r²SCAN+rVV10 single point with band energies, 2 runs (6 atoms, 144 k-points): 8 s (bands at 18 k-points) and 8 s (bands at 3 k-points) on 4 vCPUs (AMD EPYC).", "r²SCAN single point, 2 runs (6 atoms): 6 s (72 k-points) and 14 s (243 k-points) on 4 vCPUs (AMD EPYC).", "r²SCAN single point with band energies, 4 runs (6 atoms, 144 k-points): from 12 s (bands at 15 k-points) to 25 s (bands at 124 k-points) on 4 vCPUs (AMD EPYC), summing to 71 s.", "r²SCAN+SOC single point with band energies (6 atoms, 144 k-points, with a search for the band edges over many further k-points): 14 s on 16 vCPUs (AMD EPYC).", "r²SCAN single point with band energies (6 atoms, 144 k-points, bands at 3 k-points): 9 s on 4 vCPUs (AMD EPYC).", "Together these used 25 vCPU-minutes."]}}